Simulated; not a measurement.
{"subject": "Segregation of C to the coincidence interface of Mo(110) with N-terminated wurtzite AlN(000-1)", "series": ["Guests at the coincidence interface of Mo(110) with N-terminated wurtzite AlN(000-1), in which the guest changes", "C at the interfaces of Mo (bcc), in which the other material or the faces that meet changes"], "method": "Plane-wave PAW r²SCAN, at a cutoff of 510 eV, with no spin–orbit coupling, zero-point energy or entropy. The periodic cell has 152 sites and one guest for every 0.84 nm² of the interface, 8.2 Å from its images. Its size is fixed, and its second interface, whose atoms are held, is 13.3 Å away across the Mo. The learned potential PET-MAD proposed forms at the interface from 72 starts. r²SCAN relaxed 9 of those forms, mostly the likeliest to be lowest. The perfect crystal, in a cell of 128 sites, was searched likewise. The starts had the guest both on sites and in holes, and an atom that it replaces goes to the perfect crystal. A guest beside a vacancy wasn't tried, and a large one may lie lower there. Nor was it tried on the sites of the AlN or inside that, where it may lie lower. Relaxations ran to 0.015 eV/Å, looser than the program's default, on 5 k-points with a Gaussian smearing of 0.25 eV. Each energy is a single point on 30 k-points, at a smearing of 0.15 eV, with a search for lower electronic states, extrapolated to no smearing. In those the program solves a few k-points and interpolates to the rest, which isn't its default, and the search's trials take a coarser mesh. The other cells' meshes are about as dense. The other methods are such single points on r²SCAN's lowest structures, scaled to their own volume of Mo: PBEsol (480 eV, lengths × 0.9932) and RPBE (480 eV, lengths × 1.008). Neighbours are an element's atoms up to 1.25 times as far as its nearest. A segregation energy is a form's energy less that of the guest's lowest form in the perfect crystal, so a negative one means that the interface binds it. Whether the guest would dissolve or precipitate isn't tested.", "known_errors": "In our tests on 6 cases at interfaces, twice the area moved the lowest segregation energy by 0.04 eV on average (8% of the mean size, and at most 0.11 eV), and the change in the work of separation by 0.07 eV on average (8% of the mean size, and at most 0.18 eV). Harder searches on other potentials found a form over 0.05 eV lower, in the bulk or at the interface, in none of 20 random cases, and on the faces in 4 of 20. None of those tests had a compound wire or SiO2. ", "lab_check": "Too few measurements could be compared to pass or fail our segregation energies at interfaces. Against the only one, a loosely measured enthalpy at Al's interface with Al₂O₃, r²SCAN bound the guest too weakly, by 57% of the measured size.", "clean_interface": {"method": "r²SCAN", "surface_cells_of_wire_and_partner": [6, 5], "angle_between_their_shortest_lattice_vectors_deg": 19.5, "wire_strain_percent": 0, "partner_principal_strains_percent": [1.4, -0.6], "wire_thickness_A": 13.3, "partner_thickness_A": 10.4, "wire_atoms_in_a_full_layer": 12, "wire_atoms_added_at_the_interface": 0, "wires_outer_layers": [{"atoms": 12, "spacing_from_the_partners_first_layer_A": 2.01}], "pairs_across_the_interface": {"Mo-Al": {"shortest_A": 2.73, "within_3.3_A": {"pairs_per_nm2": 21.4, "mean_A": 2.97}}, "Mo-N": {"shortest_A": 2.14, "within_2.7_A": {"pairs_per_nm2": 21.4, "mean_A": 2.39}}}, "work_of_separation_J_m2": 4.03, "work_of_parting_one_layer_within_the_wire_J_m2": 5.54, "found_by": "learned potentials' searches over translations and the number of the wire's atoms, with the lowest forms relaxed in r²SCAN. The orientation and termination were chosen, and the interface was kept sharp."}, "in_the_perfect_crystal": [{"form": "interstitial", "r²SCAN": {"nearest_site_of_the_clean_cell_A": 1.58, "guest_to_neighbours_A": {"Mo": [1.94, 1.94, 2.18, 2.18, 2.18, 2.18]}, "guest_Voronoi_volume_A3": 9.2, "largest_move_of_the_host_A": 0.37, "guest_Bader_charge_e": -1.55}}, {"form": "in place of Mo", "r²SCAN": {"site_without_the_guest": {"neighbours": "14 Mo at a mean 2.91 Å", "Voronoi_volume_A3": 15.6}, "guest_off_that_site_A": 1.31, "guest_to_neighbours_A": {"Mo": [2.12, 2.12, 2.12, 2.12, 2.12]}, "guest_Voronoi_volume_A3": 13.0, "largest_move_of_the_host_A": 0.28, "guest_Bader_charge_e": -1.35, "above_the_lowest_eV": 1.39}}], "at_the_interface": [{"form": "in place of Mo, 1.8 Å from the plane", "such_places_per_nm2": 2.37, "r²SCAN": {"site_without_the_guest": {"neighbours": "2 N at a mean 2.47 Å, 9 Mo at a mean 2.85 Å and 1 Al at a mean 2.73 Å", "Voronoi_volume_A3": 14.8}, "guest_off_that_site_A": 1.13, "guest_to_neighbours_A": {"Mo": [2.03, 2.12, 2.12, 2.13, 2.22]}, "guest_Voronoi_volume_A3": 12.6, "largest_move_of_the_host_A": 0.21, "guest_Bader_charge_e": -1.37, "segregation_energy_eV": -1.33}}, {"form": "in place of Mo, 1.8 Å from the plane (the tightest site)", "such_places_per_nm2": 2.37, "r²SCAN": {"site_without_the_guest": {"neighbours": "2 N at a mean 2.46 Å, 10 Mo at a mean 2.87 Å and 1 Al at a mean 2.76 Å", "Voronoi_volume_A3": 14.7}, "guest_off_that_site_A": 1.22, "guest_to_neighbours_A": {"Mo": [1.99, 2.09, 2.12, 2.21, 2.21]}, "guest_Voronoi_volume_A3": 12.7, "largest_move_of_the_host_A": 0.34, "guest_Bader_charge_e": -1.36, "segregation_energy_eV": -1.12}}, {"form": "interstitial, 1.1 Å from the plane", "such_places_per_nm2": 2.37, "r²SCAN": {"nearest_site_of_the_clean_cell_A": 1.67, "guest_to_neighbours_A": {"Mo": [2.0, 2.01, 2.08, 2.09, 2.09], "N": [2.64, 2.97, 3.19]}, "guest_Voronoi_volume_A3": 9.9, "largest_move_of_the_host_A": 0.35, "guest_Bader_charge_e": -1.38, "segregation_energy_eV": -1.1}}, {"form": "in place of Mo, 1.8 Å from the plane", "such_places_per_nm2": 2.37, "r²SCAN": {"site_without_the_guest": {"neighbours": "2 N at a mean 2.50 Å, 10 Mo at a mean 2.88 Å and 2 Al at a mean 3.09 Å", "Voronoi_volume_A3": 14.8}, "guest_off_that_site_A": 1.2, "guest_to_neighbours_A": {"Mo": [2.04, 2.11, 2.13, 2.17, 2.19]}, "guest_Voronoi_volume_A3": 12.7, "largest_move_of_the_host_A": 0.24, "guest_Bader_charge_e": -1.36, "segregation_energy_eV": -1.09}}, {"form": "interstitial, 1.1 Å from the plane", "such_places_per_nm2": 2.37, "r²SCAN": {"nearest_site_of_the_clean_cell_A": 1.45, "guest_to_neighbours_A": {"Mo": [1.98, 2.0, 2.09, 2.09, 2.1], "N": [2.64, 2.97, 3.06]}, "guest_Voronoi_volume_A3": 9.6, "largest_move_of_the_host_A": 0.57, "guest_Bader_charge_e": -1.43, "segregation_energy_eV": -0.97}}, {"form": "interstitial, 2.0 Å from the plane", "such_places_per_nm2": 2.37, "r²SCAN": {"nearest_site_of_the_clean_cell_A": 1.48, "guest_to_neighbours_A": {"Mo": [1.95, 2.01, 2.13, 2.14, 2.15, 2.21]}, "guest_Voronoi_volume_A3": 9.3, "largest_move_of_the_host_A": 0.48, "guest_Bader_charge_e": -1.53, "segregation_energy_eV": -0.65}}], "lowest_form": {"segregation_energy_eV": {"r²SCAN": -1.33, "PBEsol": -1.15, "RPBE": -1.26}, "agreement": "The methods agree on the sign. In r²SCAN, PBEsol and RPBE the interface binds the guest. They span 0.18 eV, or 14% of the largest."}, "cohesion": {"method": "The cell is parted between its two materials by 13 Å of vacuum, with a dipole correction, and relaxed. The change in the work of separation is the guest's energy on the faces less that in its lowest form at the interface (Rice and Wang's measure), so a positive one strengthens it and a negative one embrittles it. This is ideal brittle parting, with no plasticity, and it matters only as far as the guest gathers there. r²SCAN relaxed 7 of the potential's forms on the faces. The two materials stay joined at the cell's second interface.", "lab_check": "This sort missed its lab check, of the sign of a guest's effect on adhesion. With the guest in the lowest form that counted on either face, r²SCAN (in some cases r²SCAN+rVV10) had the right sign in 12 of 13 cases where it lowers a measured adhesion, and in 6 of 11 where it raises one (3 of 11 before we found values on oxides' faces unsound, and stopped counting them). With the guest kept on the wire's face those were 9 of 13 and 9 of 11. Most of the measurements are loose, and a bare face can be far more reactive than a real one.", "doubts": ["Some of these results are doubtful; see the notes after them."], "with_the_guest_on_the_face_of_the_wire": {"form": "added, 0.4 Å beyond the outermost plane of the face of Mo", "r²SCAN": {"guest_to_neighbours_A": {"Mo": [1.99, 1.99, 2.18, 2.18]}, "largest_move_of_the_host_A": 0.38, "guest_Bader_charge_e": -1.42, "change_in_work_function_eV": 0.09, "segregation_energy_eV": -1.68}, "change_in_work_of_separation_eV_per_guest": {"r²SCAN": -0.35, "PBEsol": -0.39, "RPBE": -0.28}}, "with_the_guest_on_the_face_of_the_other_material": {"form": "added, 0.2 Å beyond the outermost plane of the face of AlN", "r²SCAN": {"guest_to_neighbours_A": {"N": [1.39, 1.4, 1.41]}, "largest_move_of_the_host_A": 0.49, "guest_Bader_charge_e": 1.17, "change_in_work_function_eV": 0.34}}, "notes_on_the_results": {"doubts": ["In r²SCAN, PBEsol and RPBE, on the faces, the cell without the guest is magnetic, and the guest can change its moments."]}}, "structure": {"about": "The lowest form at the interface, relaxed in r²SCAN, in Å, from the guest outwards. The interface is normal to z.", "cell": [[-2.729, 7.718, 0.0], [-10.914, 0.0, 0.0], [-1.044, -0.661, 23.784]], "atoms": "C 0.00 0.00 0.00; Mo -0.01 1.83 0.88; Mo -0.13 -1.71 -1.25; Mo -1.90 -0.48 0.81; Mo -1.16 0.89 -1.55; Mo 1.64 0.75 -1.30; N 0.32 0.99 2.85; Mo -0.95 -3.15 0.85; Mo 2.60 -1.82 -1.35; Mo -2.69 2.09 0.79; N 0.33 -2.26 2.66; Al 1.21 -0.63 3.28; Mo 3.48 -0.53 0.79; Mo 1.72 -3.10 0.77; Mo -2.88 -1.78 -1.32; Mo 2.79 2.17 0.83; Mo 0.80 3.33 -1.37; Mo 0.76 -0.49 -3.59; N -2.34 -0.63 2.90; Al -1.47 0.92 3.45; Mo -3.80 0.78 -1.39; Mo -1.92 3.39 -1.36; Mo -1.97 -0.50 -3.64; Mo -0.14 2.09 -3.63; N 3.05 -0.61 2.83; Al -1.46 -2.18 3.40; Al 1.25 2.49 3.43; N -2.42 2.42 2.93; Mo 4.41 0.81 -1.40; Mo -1.05 -3.05 -3.59; Mo -3.74 -3.00 0.77; N 3.04 2.45 2.93; Mo 2.58 2.07 -3.61; Mo -4.86 -0.45 0.79; Mo 1.66 -3.05 -3.59; Mo 3.47 -0.48 -3.61; Mo 3.54 3.38 -1.35; Mo -2.90 2.10 -3.65; N -2.41 -3.72 2.70; Al 1.24 -3.75 3.42; Al 3.98 0.91 3.41; Al -4.14 -0.63 3.43; N 1.26 -0.63 5.23; Mo 4.39 -3.10 0.80; N 3.05 -3.68 2.71; N -1.45 0.92 5.35; Al 3.98 -2.14 3.38; Mo 5.30 -1.78 -1.42; N -5.12 0.89 2.79; N -1.44 -2.19 5.29; Mo -5.48 2.08 0.82; Mo -4.65 3.38 -1.40; Al -4.21 2.44 3.41; Mo -4.69 -0.49 -3.60; Al 0.36 0.92 5.89; Mo -1.07 0.79 -5.84; N 1.26 2.49 5.32; Mo -3.78 -3.07 -3.62; Mo -0.15 -1.79 -5.84; Mo 1.66 0.79 -5.84; Al 0.36 -2.16 5.89; Al -2.37 -0.64 5.90; Mo 4.41 -3.07 -3.59; Al -4.21 -3.73 3.41; N 1.28 -3.70 5.30; Mo 2.57 -1.78 -5.83; Al 3.06 -0.63 5.87; N 4.01 0.91 5.31; Mo -2.89 -1.79 -5.84; N 5.84 -2.17 2.69; Mo 0.74 3.37 -5.84; N -4.18 -0.63 5.31; Al -2.38 2.47 5.89; N 4.02 -2.17 5.27; Mo -5.61 2.09 -3.60; Mo -3.80 0.79 -5.84; Mo -1.98 3.37 -5.84; Al 3.08 2.47 5.88; N -4.21 2.47 5.30; Mo 4.39 0.79 -5.83; Al -2.37 -3.71 5.91; Mo 3.48 3.36 -5.84; Al 3.08 -3.70 5.91; N -4.18 -3.69 5.30; N 0.36 0.93 7.78; Al -5.11 0.92 5.91; Mo 5.30 -1.78 -5.85; N 0.35 -2.16 7.79; Mo 0.74 -0.51 -8.07; N -2.38 -0.64 7.80; Mo -4.72 3.37 -5.86; Mo -0.16 2.08 -8.05; Mo -1.97 -0.51 -8.08; N 3.07 -0.63 7.78; N -2.38 2.48 7.78; Al 1.27 -0.61 8.40; Al -1.45 0.92 8.36; Al 5.81 -2.16 5.91; Mo -1.08 -3.06 -8.07; Mo 2.55 2.07 -8.06; N 3.09 2.48 7.78; Al -1.45 -2.17 8.41; Mo 1.64 -3.06 -8.10; Mo 3.48 -0.51 -8.08; Mo -2.90 2.07 -8.06; Al 1.28 2.48 8.39; N -2.37 -3.70 7.79; N 3.09 -3.70 7.79; Al 1.28 -3.70 8.39; Al 4.00 0.92 8.37; N -5.10 0.93 7.79; Mo -4.72 -0.51 -8.08; Al -4.19 -0.61 8.40; Mo -3.82 -3.06 -8.09; Al 4.00 -2.16 8.41; N -5.11 -2.16 7.80; Mo 4.38 -3.06 -8.07; Al -4.17 2.48 8.39; Mo -5.62 2.08 -8.05; Al -4.17 -3.70 8.39; Mo -1.05 0.84 -10.23; N -1.45 0.91 10.25; N 1.27 -0.60 10.30; Mo 1.68 0.76 -10.25; Mo -0.18 -1.76 -10.36; N -1.44 -2.17 10.33; N 1.31 2.49 10.28; Mo 2.54 -1.83 -10.24; Mo 0.69 3.29 -10.27; Mo -2.92 -1.83 -10.24; Mo -3.78 0.76 -10.25; Mo -2.05 3.36 -10.23; Al 0.34 0.97 10.91; N 1.31 -3.70 10.28; N 4.01 0.91 10.25; N -4.19 -0.60 10.30; Al 0.38 -2.16 10.93; Mo 4.41 0.84 -10.23; Al -2.38 -0.63 10.92; Mo 3.41 3.36 -10.23; N 4.02 -2.17 10.33; N -4.15 2.49 10.28; Al 3.07 -0.63 10.92; Al -2.32 2.46 10.91; Al 3.14 2.46 10.91; N -4.14 -3.70 10.28; Mo 5.27 -1.76 -10.36; Mo -4.76 3.29 -10.27; Al -2.35 -3.72 10.97; Al 3.10 -3.72 10.97; Al -5.11 0.97 10.91; Al -5.08 -2.16 10.93"}, "run_times": ["relaxations with the learned potential PET-MAD, which propose the guest's sites, 3 runs (128 to 152 atoms): 87 to 596 s each on 16 vCPUs (AMD EPYC).", "r²SCAN relaxation, 17 runs (128 to 153 atoms): 151 to 1,055 s each on 8 vCPUs (AMD EPYC, Intel Xeon).", "r²SCAN single point, with a search for lower electronic states, in the DFT code, 13 runs (128 to 153 atoms): 35 to 127 s each on one H200.", "PBEsol stresses of the perfect crystal, for its lattice, in the DFT code (1 atoms): 5 s on 16 vCPUs (AMD EPYC).", "PBEsol single point, with a search for lower electronic states, in the DFT code, 6 runs (129 to 153 atoms): 22 to 72 s each on one H200.", "PBEsol single point, with a search for lower electronic states, in the DFT code (128 atoms): 269 s on 16 vCPUs (AMD EPYC).", "RPBE stresses of the perfect crystal, for its lattice, in the DFT code (1 atoms): 4 s on 16 vCPUs (AMD EPYC).", "RPBE single point, with a search for lower electronic states, in the DFT code, 6 runs (129 to 153 atoms): 23 to 85 s each on one H200.", "RPBE single point, with a search for lower electronic states, in the DFT code (128 atoms): 164 s on 16 vCPUs (AMD EPYC).", "r²SCAN relaxation, 3 runs (152 to 153 atoms): 29 to 31 s each on one H200.", "r²SCAN relaxation, 8 runs (152 to 153 atoms): 2,610 to 4,563 s each on 16 vCPUs (AMD EPYC, Intel Xeon).", "r²SCAN single point, with a search for lower electronic states, in the DFT code (153 atoms): 77 s on one H100.", "PBEsol single point, with a search for lower electronic states, in the DFT code (153 atoms): 66 s on one H100.", "RPBE single point, with a search for lower electronic states, in the DFT code (153 atoms): 53 s on one H100."]}